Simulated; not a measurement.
{"title": "PH₃(g) + Cl* → PH₂* + HCl(g), at a surface Si atom on Cl-covered Si(110)", "sort": "exchange with a surface group", "process": "epitaxy on Si from the vapour, or its doping, pretreatment or contamination", "equation": "PH₃(g) + Cl* → PH₂* + HCl(g)", "surface": "Cl-covered Si(110): unreconstructed. Each dangling bond bears Cl. That layer is crowded, so taking an atom from it also relieves strain. The site is a surface Si atom. In the equation, * marks a group on the surface.", "molecules": ["phosphine"], "series": [{"series": "exchange with a surface group, as the reaction changes (crystal: Si; face: (110); cover of the other sites: Cl; at a surface Si atom)", "what_changes": "the reaction", "here": "PH₃(g) + Cl* → PH₂* + HCl(g)"}, {"series": "exchange with a surface group, as the face changes (reaction: PH₃(g) + Cl* → PH₂* + HCl(g); crystal: Si; cover of the other sites: Cl)", "what_changes": "the face", "here": "(110), at a surface Si atom"}, {"series": "exchange with a surface group, as the crystal changes (reaction: PH₃(g) + Cl* → PH₂* + HCl(g); face: (110); cover of the other sites: Cl)", "what_changes": "the crystal", "here": "Si, at a surface Si atom"}], "method": {"slab": "The slab has 5 atomic layers, and was built at the bulk's r²SCAN+rVV10 lattice constants. Its lowest layer is held, as is the underside's ending of H. The top's reconstruction and cover were chosen, and weren't tested against others. For this record DFT relaxed all but the 24 held atoms of the slab's 84 (Si₆₀H₁₂Cl₁₂), in a periodic cell of 11.53 by 10.87 Å at 90° (1.25 nm²) that is 27.5 Å high.", "dft": "Plane-wave PAW DFT in our DFT code, with a cutoff of 510 eV (around which the plane waves fade out), a 2×2 mesh of k-points shifted from Γ by 0.5 and 0.5 of a step, Gaussian smearing of 0.02 eV and a dipole correction. Each gas is one molecule in a box, at the same cutoff. Structures were converged on r²SCAN+rVV10's own forces, to 0.03 eV/Å unless a doubt says otherwise, by our optimiser, in which a learned potential only chooses the next point. Each energy is then a single point with a search for lower electronic states, magnetic ones included. The values in HSE06-D3(BJ), rev-vdW-DF2, RPBE and ωB97M-V are such single points on r²SCAN+rVV10's structures, and not those methods' own minima or saddles. RPBE has no dispersion term, so can put a state that dispersion binds, as it does a large adsorbed molecule, far too high.", "search": "Paths were searched with the potential PET-MAD (PET-MAD-S 1.6, learned from r²SCAN without spin), with D3(BJ) added. From 1 choice of reacting atoms it relaxed 98 poses with the bonds half made, tried to climb from 5 of them to saddles, and drove the bonds from 10 other starts, and found 14 paths, repeats included. One of the lowest paths was then tried in DFT. Each saddle has a negative curvature in DFT, and was followed down on both sides. A lower path, or another reaction altogether, may exist. Any barrier between the gas and the path's start wasn't searched for in DFT.", "clusters": "A value “on a cluster” is the slab's in ωB97M-V, plus the named method's less ωB97M-V's on H12ClPSi4, which is cut from each structure around the reacting atoms, with H on its 9 cut bonds. A gas is its own cluster. Those runs are our DFT code's, all-electron and scalar-relativistic, with the functionals in x2c-TZVPPall with added diffuse functions, and with no counterpoise correction. CCSD(T) is on restricted Hartree–Fock orbitals, with a frozen core and frozen natural orbitals, in x2c-TZVPPall, and MP2 adds the step to x2c-QZVPPall with diffuse functions, without extrapolating. Whatever the cluster leaves out, such as most of a molecule's binding by dispersion, stays the hybrid's. As a test of the cut, the change from r²SCAN+rVV10 to ωB97M-V in the barrier differs by 0.13 eV between cluster and slab, or 4% of that value.", "zero_point_terms": "They are harmonic, from the vibrations of 9 atoms at and around the reacting bonds, with all the others held. Each is for r²SCAN+rVV10's own states, and needn't suit a method whose value is between others.", "warnings": "The optimiser's points go through the program's interface for dynamics, which can warn of a trajectory's energy whenever the search jumps to an unrelated structure. A real change of electronic state at a given structure shows against its single point, and is then listed as a doubt."}, "known_errors": ["This sort of step hasn't been checked against measurements. Where 17 of our saddles' energies from the gas were set against experiments, mostly for small molecules on silicon and metals, r²SCAN+rVV10 was off by 0.38 eV on average (70% of their mean size), and too low in 16. On the same structures the error was 0.30 eV (55%) in rev-vdW-DF2, 0.28 eV (51%) in RPBE.", "In 94 random steps of this kind, a second search with two to four times the tries found a path more than 0.1 eV lower, or one with no barrier, in 6, where barriers averaged 1.0 eV. Six slower ones hadn't ended, and neither search can find a mechanism that wasn't among its routes.", "On our structures, mostly of non-metals, VASP's single points repeated 133 of r²SCAN+rVV10's barriers to 0.008 eV on average (1% of their mean size), and 159 reaction energies to 0.012 eV (1%). A finer k-mesh moved such values by under 0.01 eV on average (under 1%), and by 0.17 eV at most.", "Energies are electronic ones, extrapolated to no smearing, with no zero-point, thermal or entropy terms and no spin–orbit coupling. They hold for this slab and coverage, and the slab's size wasn't varied for this case."], "reacting_bonds": {"site_and_mechanism": "the two bonds swap partners", "bonds_to_form": ["P85–Si5", "H86–Cl83"], "bonds_to_break": ["P85–H86", "Si5–Cl83"]}, "outcome": "One saddle was found on the path.", "values": [{"quantity": "barrier", "definition": "The energy of the saddle less that of the path's start.", "eV": {"r²SCAN+rVV10": 3.3, "CCSD(T) on a cluster": 3.43, "HSE06-D3(BJ)": 3.22, "rev-vdW-DF2": 3.14, "RPBE": 4.03, "ωB97M-V": 3.46}, "agreement": "The slab's 4 methods with dispersion span 0.32 eV, or 10% of r²SCAN+rVV10's value.", "zero_point_term_to_add_eV": {"r²SCAN+rVV10": 0.0}}, {"quantity": "saddle's energy from the gas", "definition": "The energy of the saddle less that of the reactants apart. It's negative where the saddle lies below the gas's level.", "eV": {"r²SCAN+rVV10": 3.14, "CCSD(T) on a cluster": 3.23, "HSE06-D3(BJ)": 3.03, "rev-vdW-DF2": 2.96, "RPBE": 4.11, "ωB97M-V": 3.26}, "agreement": "The slab's 4 methods with dispersion agree on the sign, and span 0.30 eV, or 10% of r²SCAN+rVV10's value. RPBE, without dispersion, has the same sign as r²SCAN+rVV10.", "zero_point_term_to_add_eV": {"r²SCAN+rVV10": 0.02}}, {"quantity": "reverse barrier", "definition": "The energy of the saddle less that of the path's end.", "eV": {"r²SCAN+rVV10": 2.82, "CCSD(T) on a cluster": 2.97, "HSE06-D3(BJ)": 2.82, "rev-vdW-DF2": 2.71, "RPBE": 3.42, "ωB97M-V": 2.95}, "agreement": "The slab's 4 methods with dispersion span 0.24 eV, or 9% of r²SCAN+rVV10's value.", "zero_point_term_to_add_eV": {"r²SCAN+rVV10": 0.0}}, {"quantity": "largest rise", "definition": "Each method's own largest rise from one state to a later one, between the reactants and the products, among the states that it calculated. In r²SCAN+rVV10 it's from the path's start to the saddle.", "eV": {"r²SCAN+rVV10": 3.3, "CCSD(T) on a cluster": 3.43, "HSE06-D3(BJ)": 3.22, "rev-vdW-DF2": 3.14, "RPBE": 4.11, "ωB97M-V": 3.46}, "agreement": "The slab's 4 methods with dispersion span 0.32 eV, or 10% of r²SCAN+rVV10's value.", "zero_point_term_to_add_eV": {"r²SCAN+rVV10": 0.0}}, {"quantity": "adsorption energy", "definition": "The energy of the path's start less that of the reactants apart. It's negative where the gas binds, before it reacts. Only places near the reacting sites were searched.", "eV": {"r²SCAN+rVV10": -0.17, "CCSD(T) on a cluster": -0.2, "HSE06-D3(BJ)": -0.2, "rev-vdW-DF2": -0.17, "RPBE": 0.08, "ωB97M-V": -0.2}, "agreement": "The slab's 4 methods with dispersion agree on the sign, and span 0.03 eV, or 18% of r²SCAN+rVV10's value. RPBE, without dispersion, has the opposite sign to r²SCAN+rVV10.", "zero_point_term_to_add_eV": {"r²SCAN+rVV10": 0.03}}, {"quantity": "reaction energy", "definition": "The energy of the products apart less that of the reactants apart. It's negative where the step releases energy. The surface after was relaxed from this path's end, and may not be in its lowest form.", "eV": {"r²SCAN+rVV10": 0.52, "CCSD(T) on a cluster": 0.43, "HSE06-D3(BJ)": 0.44, "rev-vdW-DF2": 0.45, "RPBE": 0.67, "ωB97M-V": 0.48}, "agreement": "The slab's 4 methods with dispersion agree on the sign, and span 0.08 eV, or 15% of r²SCAN+rVV10's value. RPBE, without dispersion, has the same sign as r²SCAN+rVV10.", "zero_point_term_to_add_eV": {"r²SCAN+rVV10": -0.01}}, {"quantity": "reaction energy before anything leaves", "definition": "The energy of the path's end less that of the reactants apart.", "eV": {"r²SCAN+rVV10": 0.31, "CCSD(T) on a cluster": 0.26, "HSE06-D3(BJ)": 0.21, "rev-vdW-DF2": 0.26, "RPBE": 0.69, "ωB97M-V": 0.31}, "agreement": "The slab's 4 methods with dispersion agree on the sign, and span 0.10 eV, or 32% of r²SCAN+rVV10's value. RPBE, without dispersion, has the same sign as r²SCAN+rVV10.", "zero_point_term_to_add_eV": {"r²SCAN+rVV10": 0.03}}, {"quantity": "desorption energy of what leaves", "definition": "The energy of the products apart less that of the path's end. It includes the surface's relaxation afterwards, and no barrier to it was searched for.", "eV": {"r²SCAN+rVV10": 0.21, "CCSD(T) on a cluster": 0.17, "HSE06-D3(BJ)": 0.23, "rev-vdW-DF2": 0.2, "RPBE": -0.02, "ωB97M-V": 0.16}, "agreement": "The slab's 4 methods with dispersion agree on the sign, and span 0.07 eV, or 33% of r²SCAN+rVV10's value.", "zero_point_term_to_add_eV": {"r²SCAN+rVV10": -0.04}}], "rate_constants": {"about": "log₁₀ of rates in s⁻¹ over one saddle at one site, by harmonic transition-state theory. Each takes its method's energies, and r²SCAN+rVV10's quantum vibrations of the atoms that the zero-point terms cover, with those under 50 cm⁻¹ raised to that. The spread is that of the methods with dispersion. It isn't the whole error, since tunnelling, other paths, anharmonic motion and the other atoms' entropy are left out. None is given where a barrier is too low for the theory, or from a molecule that the method binds by under 3kT. They haven't been checked against measurements, and aren't rates of growth or etching.", "tables": [{"of": "From the gas over the saddle. It's for a free site and an ideal gas at 1 Torr, and holds while adsorbed molecules mostly desorb again. None is given where they would mostly fill the site.", "rates": [{"celsius": 400, "log10_per_second": {"r²SCAN+rVV10": -22.3, "CCSD(T) on a cluster": -23.0, "HSE06-D3(BJ)": -21.5, "rev-vdW-DF2": -21.0, "RPBE": -29.6, "ωB97M-V": -23.3}, "spread_in_decades": 2.3}, {"celsius": 600, "log10_per_second": {"r²SCAN+rVV10": -16.8, "CCSD(T) on a cluster": -17.3, "HSE06-D3(BJ)": -16.2, "rev-vdW-DF2": -15.8, "RPBE": -22.4, "ωB97M-V": -17.5}, "spread_in_decades": 1.7}, {"celsius": 800, "log10_per_second": {"r²SCAN+rVV10": -13.3, "CCSD(T) on a cluster": -13.7, "HSE06-D3(BJ)": -12.8, "rev-vdW-DF2": -12.5, "RPBE": -17.9, "ωB97M-V": -13.9}, "spread_in_decades": 1.4}, {"celsius": 1000, "log10_per_second": {"r²SCAN+rVV10": -10.9, "CCSD(T) on a cluster": -11.2, "HSE06-D3(BJ)": -10.4, "rev-vdW-DF2": -10.2, "RPBE": -14.7, "ωB97M-V": -11.4}, "spread_in_decades": 1.2}]}, {"of": "Backwards from the path's end over the saddle. The molecule can desorb instead, so this doesn't rank gases by how readily they react.", "rates": [{"celsius": 400, "log10_per_second": {"r²SCAN+rVV10": -10.2, "CCSD(T) on a cluster": null, "HSE06-D3(BJ)": -10.1, "rev-vdW-DF2": null, "RPBE": null, "ωB97M-V": null}}]}]}, "states": {"about": "All of these are r²SCAN+rVV10's, unless a key names another method. An atom's number is its place in the cell, and a bonded neighbour is any atom within about 1.3 times the sum of the covalent radii, which at a saddle can be a mere contact. Energies count from the surface before the step, with any arriving gas far away. An imaginary wavenumber is from DFT's curvature along a direction that the optimiser's model gave, so its size is a lower limit. Stiff vibrations are the harmonic ones above 1300 cm⁻¹, of the atoms around the reacting bonds alone. Bader's charges are left out where their basins were doubtful, and on a slab with covalent bonds between like atoms, where their signs can mislead. Löwdin's are on another scale, and are too positive by the electrons that their orbitals miss, as their mean shows. A slab's gap and edges are those of the whole thin slab at its k-points, surface states and underside included, so they aren't the material's own. Those points omit Γ, so they can overstate even the slab's gap, and serve only to compare states. Where a molecule has no bound empty level, its LUMO is a state of its box. The dipole is the whole cell's, and is positive where its positive end is on top.", "in_order": [{"state": "the surface before the step", "is": "a minimum", "lengths_Å": {"Si5–Cl83": 2.05}, "bonded_neighbours_Å": {"Si5": "Cl83 2.05, Si3 2.32, Si2 2.32, Si17 2.34", "Cl83": "Si5 2.05"}, "loewdin_charges_e": {"Si5": 0.34, "Cl83": -0.18, "mean of all atoms": 0.05}, "gap_eV": {"r²SCAN+rVV10": 2.05, "HSE06-D3(BJ)": 2.49}, "band_edges_from_the_vacuum_eV": {"r²SCAN+rVV10": {"highest_filled": -6.44, "lowest_empty": -4.39}, "HSE06-D3(BJ)": {"highest_filled": -6.77, "lowest_empty": -4.28}}, "dipole_e_Å": -0.85}, {"state": "the arriving gas", "is": "a molecule of PH₃", "lengths_Å": {"P85–H86": 1.42}, "stiff_vibrations_per_cm": [2395, 2403, 2405], "bonded_neighbours_Å": {"P85": "H86 1.42, H87 1.42, H88 1.42", "H86": "P85 1.42"}, "loewdin_charges_e": {"P85": 0.06, "H86": 0.04, "mean of all atoms": 0.05}, "homo_lumo_gap_eV": {"r²SCAN+rVV10": 6.77, "HSE06-D3(BJ)": 6.92}}, {"state": "the path's start", "is": "a minimum", "energy_eV": -0.17, "lengths_Å": {"P85–Si5": 5.35, "H86–Cl83": 3.4, "P85–H86": 1.42, "Si5–Cl83": 2.05}, "stiff_vibrations_per_cm": [2394, 2403, 2407], "bonded_neighbours_Å": {"Si5": "Cl83 2.05, Si2 2.32, Si3 2.32, Si17 2.35", "Cl83": "Si5 2.05", "P85": "H86 1.42, H88 1.42, H87 1.42", "H86": "P85 1.42"}, "loewdin_charges_e": {"Si5": 0.34, "Cl83": -0.18, "P85": 0.05, "H86": 0.04, "mean of all atoms": 0.05}, "gap_eV": {"r²SCAN+rVV10": 2.05, "HSE06-D3(BJ)": 2.49}, "dipole_e_Å": -0.81}, {"state": "the saddle", "is": "a saddle", "energy_eV": 3.14, "lengths_Å": {"P85–Si5": 2.31, "H86–Cl83": 1.43, "P85–H86": 1.71, "Si5–Cl83": 3.4}, "angles_deg": {"H86–P85–Si5": 94, "Cl83–Si5–P85": 55, "P85–H86–Cl83": 128, "Si5–Cl83–H86": 61}, "imaginary_wavenumber_per_cm": 190, "stiff_vibrations_per_cm": [1417, 2427, 2485], "bonded_neighbours_Å": {"Si5": "P85 2.31, Si3 2.32, Si2 2.33, Si17 2.39", "Cl83": "H86 1.43", "P85": "H88 1.40, H87 1.41, H86 1.71, Si5 2.31", "H86": "Cl83 1.43, P85 1.71"}, "loewdin_charges_e": {"Si5": 0.11, "Cl83": -0.26, "P85": 0.18, "H86": 0.18, "mean of all atoms": 0.05}, "gap_eV": {"r²SCAN+rVV10": 1.99, "HSE06-D3(BJ)": 2.43}, "dipole_e_Å": -0.64}, {"state": "the path's end", "is": "a minimum", "energy_eV": 0.31, "lengths_Å": {"P85–Si5": 2.29, "H86–Cl83": 1.3, "P85–H86": 2.37, "Si5–Cl83": 5.72}, "stiff_vibrations_per_cm": [2397, 2427, 2627], "bonded_neighbours_Å": {"Si5": "P85 2.29, Si2 2.33, Si3 2.33, Si17 2.37", "Cl83": "H86 1.30", "P85": "H88 1.41, H87 1.42, Si5 2.29", "H86": "Cl83 1.30"}, "loewdin_charges_e": {"Si5": 0.11, "Cl83": -0.22, "P85": 0.06, "H86": 0.23, "mean of all atoms": 0.05}, "gap_eV": {"r²SCAN+rVV10": 2.04, "HSE06-D3(BJ)": 2.47}, "dipole_e_Å": -1.03}, {"state": "the surface after the step", "is": "a minimum", "lengths_Å": {"P85–Si5": 2.29}, "stiff_vibrations_per_cm": [2385, 2417], "bonded_neighbours_Å": {"Si5": "P85 2.29, Si2 2.33, Si3 2.33, Si17 2.38", "P85": "H88 1.42, H87 1.42, Si5 2.29"}, "loewdin_charges_e": {"Si5": 0.11, "P85": 0.05, "mean of all atoms": 0.05}, "gap_eV": {"r²SCAN+rVV10": 2.03, "HSE06-D3(BJ)": 2.47}, "band_edges_from_the_vacuum_eV": {"r²SCAN+rVV10": {"highest_filled": -6.31, "lowest_empty": -4.28}, "HSE06-D3(BJ)": {"highest_filled": -6.62, "lowest_empty": -4.16}}, "dipole_e_Å": -0.77}, {"state": "the leaving gas", "is": "a molecule of HCl", "lengths_Å": {"H86–Cl83": 1.28}, "stiff_vibrations_per_cm": [2972], "bonded_neighbours_Å": {"Cl83": "H86 1.28", "H86": "Cl83 1.28"}, "loewdin_charges_e": {"Cl83": -0.19, "H86": 0.28, "mean of all atoms": 0.05}, "homo_lumo_gap_eV": {"r²SCAN+rVV10": 7.77, "HSE06-D3(BJ)": 8.29}}]}, "structures": {"about": "Positions in Å of the reacting groups and the atoms that hold them, with the vacuum along +z. The slab is periodic in its plane, so two bonded atoms may be printed a cell apart. The minima and saddles are r²SCAN+rVV10's.", "the path's start": "Si2 3.84 1.38 14.77; Si3 7.69 1.38 14.77; Si5 5.77 2.67 14.84; Si17 5.77 4.09 12.98; Cl83 5.77 3.32 16.79; P85 5.85 0.62 19.78; H86 6.83 1.62 19.53; H87 5.82 0.89 21.17; H88 4.78 1.50 19.50", "the saddle": "Si2 3.86 1.30 14.80; Si3 7.75 1.29 14.58; Si5 5.83 2.53 14.97; Si17 5.78 4.08 13.15; Cl83 5.34 5.40 16.72; P85 6.13 2.75 17.25; H86 6.29 4.45 17.19; H87 6.50 1.42 17.59; H88 4.80 2.74 17.69", "the path's end": "Si2 3.87 1.38 14.77; Si3 7.66 1.38 14.75; Si5 5.76 2.72 14.98; Si17 5.77 4.06 13.03; Cl83 5.84 5.94 19.71; P85 5.79 3.27 17.21; H86 5.99 5.05 18.76; H87 6.24 1.97 17.55; H88 4.43 2.93 17.41"}, "run_times": ["relaxations with the learned potential PET-MAD and D3(BJ) (84 atoms): 43 s on 8 vCPUs (AMD EPYC).", "search for the step's paths with the learned potential PET-MAD and D3(BJ) (88 atoms): 883 s on 16 vCPUs (AMD EPYC).", "r²SCAN+rVV10 relaxation in our DFT code, with the learned potential PET-MAD choosing the steps, 4 runs (84 to 88 atoms): 34 to 87 s each on 16 vCPUs (AMD EPYC).", "r²SCAN+rVV10 single point in our DFT code, with a search for lower electronic states, 7 runs (84 to 88 atoms): 54 to 80 s each on 16 vCPUs (AMD EPYC).", "r²SCAN+rVV10 relaxation of a molecule in our DFT code, with the learned potential PET-MAD choosing the steps, 3 runs (2 to 4 atoms): 11 to 22 s each on 8 vCPUs (AMD EPYC).", "r²SCAN+rVV10 single point of a molecule in our DFT code, with a search for lower electronic states, 2 runs (2 to 4 atoms): 16 to 18 s each on 8 vCPUs (AMD EPYC).", "r²SCAN+rVV10 search for saddles and their ends in our DFT code, with the learned potential PET-MAD choosing the steps (88 atoms): 426 s on 16 vCPUs (AMD EPYC).", "rev-vdW-DF2 single point of a molecule in our DFT code, with a search for lower electronic states, 2 runs (2 to 4 atoms): 9 to 10 s each on 8 vCPUs (AMD EPYC).", "RPBE single point of a molecule in our DFT code, with a search for lower electronic states, 2 runs (2 to 4 atoms): 6 to 7 s each on 8 vCPUs (AMD EPYC).", "HSE06-D3(BJ) single point of a molecule in our DFT code, with a search for lower electronic states, 2 runs (2 to 4 atoms): 10 to 11 s each on 8 vCPUs (AMD EPYC).", "ωB97M-V single point of a molecule in our DFT code, with a search for lower electronic states, 2 runs (2 to 4 atoms): 24 to 29 s each on 8 vCPUs (AMD EPYC).", "rev-vdW-DF2 single point in our DFT code, with a search for lower electronic states (84 atoms): 50 s on 16 vCPUs (AMD EPYC).", "RPBE single point in our DFT code, with a search for lower electronic states (84 atoms): 40 s on 16 vCPUs (AMD EPYC).", "HSE06-D3(BJ) single point in our DFT code, with a search for lower electronic states (84 atoms): 14 s on one H200.", "ωB97M-V single point in our DFT code, with a search for lower electronic states (84 atoms): 48 s on one H200.", "rev-vdW-DF2 single points on 4 structures in our DFT code, with a search for lower electronic states (88 atoms): 182 s on 16 vCPUs (AMD EPYC).", "RPBE single points on 4 structures in our DFT code, with a search for lower electronic states (88 atoms): 125 s on 16 vCPUs (AMD EPYC).", "HSE06-D3(BJ) single points on 4 structures in our DFT code, with a search for lower electronic states (88 atoms): 53 s on one H200.", "ωB97M-V single points on 4 structures in our DFT code, with a search for lower electronic states (88 atoms): 161 s on one H200.", "r²SCAN+rVV10 force constants by finite differences in our DFT code, 5 runs (84 to 88 atoms): 261 to 449 s each on 16 vCPUs (AMD EPYC).", "r²SCAN+rVV10 force constants by finite differences in our DFT code, 2 runs (2 to 4 atoms): 24 to 36 s each on 8 vCPUs (AMD EPYC).", "single points of a molecule or a capped cluster in HSE06-D3(BJ), ωB97M-V, r²SCAN+rVV10, in a triple-zeta basis, in our DFT code, 7 runs (2 to 18 atoms): 3 to 16 s each on 8 vCPUs (AMD EPYC).", "CCSD(T) of a molecule or a capped cluster in a triple-zeta basis, with MP2 in a quadruple-zeta one, in our DFT code, 4 runs (2 to 16 atoms): 3 to 74 s each on 8 vCPUs (AMD EPYC).", "CCSD(T) of a molecule or a capped cluster in a triple-zeta basis, with MP2 in a quadruple-zeta one, in our DFT code, 3 runs (18 atoms): 41 to 68 s each on 16 vCPUs (AMD EPYC)."]}